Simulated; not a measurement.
{"formula": "Ni2InS3", "space_group": "Pc", "property": "magnetic ground state among collinear orders", "method": {"name": "r²SCAN", "program": "dft", "known_error": "On metals of V to Ni other than oxides and halides in our tests, it told rightly whether a magnet has a net moment or is an antiferromagnet in 82 of 96, made strong magnets' net moments 14% too large on average, and gave moments to 13 of 22 that have no magnetic order. Its competing phases and elements may have used any of our builds. Put on one zero, their energies agreed within 0.13 meV per atom in nine of ten, but about one magnetic run in fifty ended in another state."}, "notes": ["The moments are spins alone, and a site's is that within a sphere whose radius is about 0.4 of its atom's shortest bond.", "A label such as Ni4 counts that element's sites, in the structure's order.", "Plain r²SCAN's moments in the antiferromagnetic metals that we tested were about right where the measured ones are large, but 1 to 2 μB too high where those are about 2 μB or less. Plain r²SCAN also gives moments, small or large, to many metals that have no magnetic order."], "caution": "Some of these results are doubtful; see the notes after them.", "structure": {"cell": {"a": 6.529, "b": 11.343, "c": 7.596, "beta": 124.89}, "sites": [["Ni", "2a", 0, 0.0009, 0], ["Ni", "2a", 0.0555, 0.3284, 0.5359], ["Ni", "2a", 0.5147, 0.4906, 0.0112], ["Ni", "2a", 0.5219, 0.1802, 0.996], ["In", "2a", 0.0177, 0.3401, 0.0163], ["In", "2a", 0.5227, 0.1549, 0.5109], ["S", "2a", 0.2501, 0.1552, 0.6432], ["S", "2a", 0.2681, 0.153, 0.108], ["S", "2a", 0.2974, 0.4882, 0.6542], ["S", "2a", 0.7657, 0.3458, 0.615], ["S", "2a", 0.7735, 0.3355, 0.1714], ["S", "2a", 0.7883, 0.0237, 0.1446]], "relaxed_in": "r²SCAN", "starting_structure": "a calculated one from the Open Quantum Materials Database"}, "values": {"magnetic_order": "antiferromagnetic", "kind_of_order_is_decided_in_this_method": true, "net_moment_μB_per_formula_unit": 0.0, "site_moments_μB": {"Ni4": [1.09, -1.09], "Ni2": [1.1, -1.1], "Ni1": [1.02, -1.02], "Ni3": [1.06, -1.06], "S2": [0.09, -0.09], "S3": [0.11, -0.11], "S1": [0.1, -0.1]}, "list_of_orders": [{"order": "the ground state's order (spins opposed in none of the Ni–Ni pairs at 3.61 Å, half at 3.69 Å and half at 3.99 Å)", "energy_meV_per_magnetic_atom": -6.7}, {"order": "parallel spins", "energy_meV_per_magnetic_atom": 0}, {"order": "spins opposed in none of the Ni–Ni pairs at 3.61 Å, all at 3.69 Å and none at 3.99 Å", "energy_meV_per_magnetic_atom": 3.0}, {"order": "spins opposed in all of the Ni–Ni pairs at 3.61 Å, all at 3.69 Å and half at 3.99 Å", "energy_meV_per_magnetic_atom": 5.0}]}, "ground_state": {"method": "r²SCAN", "program": "dft", "energy_above_hull_meV_per_atom": 68}, "notes_on_the_results": {"notes": ["By their coarse meshes of k-points, the list's energies can be several meV off.", "The crystal's relaxation began in space group Cc with 12 atoms in the primitive cell, and didn't keep that symmetry.", "Spins are parallel out to 3.61 Å, and opposed in all of the Ni1–Ni4 pairs at 3.71 Å and in none of the Ni2–Ni3 pairs at 3.73 Å. The spins form (100) layers 2.7 Å apart, two up and two down.", "This is the lowest state found from 14 collinear starts. The list's distances and energies, per Ni, are from rougher runs with fewer k-points, on the structure to which parallel spins first relaxed. With the two compared states relaxed and with the full k-points, this state lies 15.5 meV per Ni below parallel spins. The list leaves out further states, from +9.7 up.", "Parallel spins gain 11.4 meV per Ni by a distortion that changes the crystal's symmetry, to which an opposed order led, and the comparison allows for that.", "The ground state's bands, in r²SCAN, touch or overlap only slightly, and that functional can close a real gap."]}}